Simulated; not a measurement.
{"formula": "TeO2", "space_group": "P2_12_12_1", "property": "point defect", "of": {"defect": "Te vacancy"}, "method": {"name": "r²SCAN supercell at one k-point, searched from several starting structures in PBEsol, corrected for its size, and set against HSE06's band edges", "program": "VASP 6.6.1, with our DFT code for the band edges and the permittivity, and pydefect 0.10.1 for the correction", "known_error": "This sort of defect wasn't checked systematically, but donors' levels deeper than 0.1 eV were 0.4 eV from measured ones on average, and anion vacancies' 0.6 eV; formation energies were 0.5 eV off for Schottky and Frenkel pairs, nearly all in halides, and a like calculation of neutral oxygen vacancies was 0.8 eV off."}, "notes": ["Charges from +2 to −4 were calculated, in a supercell of 48 atoms whose images lie 9.8 Å apart. There, at one mean-value k-point, away from Γ, VASP relaxed 46 defect structures with PBEsol, and then, with r²SCAN, the best at each charge that the defect held. A relaxation stops, often at its first step in the second functional, once it is predicted to gain under 4 meV more in the first or 8 meV in the second, and that gain is counted. One that runs out of steps may have up to 50 meV left. The size correction (after Kumagai and Oba) uses a static permittivity of 11 to 22 by axis.", "The remaining notes are on the crystal's structure and ground state.", "The gap in r²SCAN is typically 20 to 30% too narrow, by our tests.", "With spin–orbit coupling a gap in r²SCAN is usually too narrow, so it needn't be nearer the real one than the gap without."], "caution": "Some of these results are doubtful; see the notes after them.", "structure": {"cell": {"a": 4.433, "b": 4.882, "c": 8.785}, "sites": [["Te", "4a", 0.1184, 0.0321, 0.3975], ["O", "4a", 0.1712, 0.2464, 0.2246], ["O", "4a", 0.2252, 0.3572, 0.5397]], "relaxed_in": "r²SCAN", "starting_structure": "a measured one from the Crystallography Open Database"}, "values": {"host_band_gap_eV": 4.25, "stable_charges": [2, 1, 0, -4], "transition_levels": [{"charges": "+2/+1", "above_valence_band_eV": null, "below_conduction_band_eV": null}, {"charges": "+1/0", "above_valence_band_eV": 0.65, "below_conduction_band_eV": 3.6}, {"charges": "0/-4", "above_valence_band_eV": 1.74, "below_conduction_band_eV": 2.51}], "formation_energy_with_fermi_level_at_valence_band_top_eV": {"+2": 3.53, "+1": 3.76, "0": 4.41, "-1": 6.76, "-2": 8.16, "-4": 11.36}, "formation_energy_with_fermi_level_in_mid_gap_eV": 2.87, "growth_for_these_energies": {"favours_the_defect": "most", "chemical_potentials_from_elements_at_0_K_eV": {"Te": -0.97}, "in_equilibrium_with": ["O₂ gas at 1000 K and 1 bar"]}, "opposite_growth": {"chemical_potentials_from_elements_at_0_K_eV": {"Te": 0.0}, "in_equilibrium_with": ["elemental Te"], "adds_to_formation_energy_eV": 0.97}, "unpaired_electrons": {"+2": 0, "+1": 1, "0": 2, "-4": 0}}, "ground_state": {"method": "r²SCAN", "program": "our DFT code", "energy_above_hull_meV_per_atom": 0, "magnetic_order": "none"}, "notes_on_the_results": {"notes": ["Aligned by the mean electrostatic potential, HSE06's valence-band top lies 0.50 eV below r²SCAN's, and its conduction-band bottom 0.28 eV above r²SCAN's, whose gap is 3.46 eV with the supercell's settings. These values leave out spin–orbit coupling, which narrows the ground state's gap by 0.13 eV. Unless it is said below, a deep level stays put while those edges move, so its depth changes by that edge's shift.", "The level (0/−4) takes more than one electron at once (negative U), and there the charge −1 lies 0.61 eV higher, −2 lies 0.27 eV higher and −3 lies 0.33 eV higher with its hole self-trapped (and its self-interaction taken out).", "At a charge of −4, its 4 nearest O (at first 1.86 to 2.18 Å away) move by up to 0.4 Å outwards and 0.1 Å inwards. At a charge of 0, with two unpaired electrons and 95% of the atoms' spin on two O, one O atom nearby moves 2.3 Å, into the empty site, and then has 1 O at 1.24 Å, while one other O atom moves 1.2 Å towards the site. At a charge of +1, with one unpaired electron and 94% of the atoms' spin on two O, one O atom nearby moves 2.2 Å, into the empty site, and then has 1 O at 1.26 Å, while one other O atom moves 1.2 Å towards the site. At a charge of +2, one O atom nearby moves 1.8 Å, into the empty site, and then has 2 O at 1.31 Å, while one other O atom moves 1.0 Å towards the site.", "At a charge of −2 it or the atoms near it can rearrange, but the best such structure that was found misses being stable by 0.27 eV where it comes nearest: one O atom nearby moves 1.6 Å away from the site, and then has 1 Te at 1.80 Å.", "The following capture's numbers are only for information, and aren't settled, since one of its two states is never stable. At a charge of −3 the defect can capture an electron from the conduction-band bottom, which frees 2.84 eV. The atoms then move, by 5.1 amu^½ Å in mass-weighted distance, and give 1.81 eV to phonons, so the emission peaks at 1.03 eV. Of that relaxation, 0.55 eV is the correction for the cell's size, mostly for the ions' polarisation beyond it. The motion and its forces are only those within the cell. By the forces that set off that motion, the phonons' mean energy is 48 meV, and so the Huang–Rhys factor is 38. That makes the band 0.69 eV wide at half its height in the cold, and 0.81 eV at 300 K. The two states' parabolas cross 0.15 eV up, which is the classical barrier to capture without light. Any error in HSE06's gap passes into these energies. This capture is at the level (−3/−4), 1.40 eV above the valence-band top and 2.84 eV below the conduction-band bottom. That isn't among the levels above, since the state at a charge of −3 misses being stable by 0.33 eV where it comes nearest. In that state the hole traps itself. It is shared by two O, which close from 2.45 to 2.23 Å and hold 62% and 29% of its orbital. Another bond of 2.18 Å, between one O and one Te, lengthens by 0.44 Å.", "At a charge of +2 and 0 at least one starting structure didn't settle, or rearranged the whole cell, and is left out. At a charge of −2 or above, the vacancy's holes can bond the anions around it in many ways. So further starting structures brought those anions together, or moved one towards the empty site. The most promising new structures, if any, were also relaxed in r²SCAN, and count where it finds them clearly lower. A still lower one isn't ruled out. That near the valence-band top, and at so high a charge, (+2/+1) may not lie in the gap at all, given the error of the correction for the cell's size.", "Where this defect's charge is +2, +1 or −2, an atom has left its site, or a carrier lies some way off, so the defect has no clear centre. The size correction's point charge is then put at whichever of several places, among the defect's parts, makes the correction largest. One point charge describes so extended a defect only roughly, so those energies and their levels are less sure.", "With the Fermi level at the valence-band top, the formation energy is 9.96 eV at a charge of −3. By these runs that charge is never stable.", "O₂ is taken as no richer than at 1000 K and 1 bar, and all else is at 0 K. With the Fermi level less than 1.41 eV below the conduction-band bottom its energy is below zero, so it would form until it had pushed the Fermi level back.", "The size correction reaches 2.7 eV, so the energy at a charge of −2 and −4 is less sure. The level (+2/+1) lies inside r²SCAN's own valence band, and would leave the gap if it moved with that edge to HSE06's. Each charge's spin was chosen at a k-point that splits degenerate levels, and in PBEsol unless another came close there, so a higher one may be the true one. Only the nearest neighbours are listed, so longer bonds may be left out. HSE06 often makes so wide a gap too narrow, by a few tenths of an eV or, in the widest, by over 2 eV, so levels may lie further from one edge or both than is given, and one just inside the true gap may be missed. The edges' error also passes into the formation energies of charged states, and of those with a shallow or localised carrier.", "At one or more charges, the potentials at the distant atoms, on which the correction for the supercell's size is aligned, disagree among themselves. So that correction is unusually uncertain there, and the values that it's likeliest to spoil aren't given."]}, "run_times": {"this_property": ["Our DFT code, r²SCAN single point (12 atoms, 48 k-points): 8 s on 4 vCPUs (AMD EPYC).", "Our DFT code, HSE06 single point with band energies (12 atoms, 32 k-points, bands at 4 k-points): 43 s on 16 vCPUs (AMD EPYC).", "Our DFT code, r²SCAN single point with band energies (12 atoms, 108 k-points, bands at 4 k-points): 9 s on 4 vCPUs (AMD EPYC).", "Our DFT code, r²SCAN DFPT Γ-point phonons, permittivity and Born charges with their ground state (12 atoms, 48 k-points, further k-points of its own for the field's response): 21 s on 16 vCPUs (AMD EPYC).", "pydefect, finite-size charge corrections, 51 runs: 2 to 4 s each on 4 vCPUs, summing to 1.8 min.", "Its runs, timed or not, include those on the perfect crystal, and any on an element, but not those behind its hull of competing phases."]}}